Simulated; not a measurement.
{"formula": "Y2IrO6", "space_group": "P4_2/mnm", "property": "magnetic ground state among collinear orders", "method": {"name": "r²SCAN", "program": "dft", "known_error": "On insulators without a U in our tests, it told rightly whether a magnet has a net moment or is an antiferromagnet in 124 of 135, missed measured ordered moments by 0.4 μB on average, and gave an order to 9 of 22 that really have none. Its competing phases and elements may have used one too. Put on one zero, their energies agreed within 0.13 meV per atom in nine of ten, but about one magnetic run in fifty ended in another state."}, "notes": ["The moments are spins alone, and a site's is that within a sphere whose radius is about 0.4 of its atom's shortest bond. That holds only a third to three quarters of a 4d or 5d ion's spin.", "A label such as O1 counts that element's sites, in the structure's order.", "The values with spin–orbit coupling rest on a further run, with no atom moved and the spins started along c. All the others leave it out.", "With spin–orbit coupling a gap in r²SCAN is usually too narrow, so it needn't be nearer the real one than the gap without.", "The magnetic orders were compared without spin–orbit coupling, which is strong on Ir, and can change which is lowest."], "caution": "Some of these results are doubtful; see the notes after them.", "structure": {"cell": {"a": 4.944, "c": 9.927}, "sites": [["Y", "4e", 0, 0, 0.3318], ["Ir", "2a", 0, 0, 0], ["O", "4f", 0.2755, 0.2755, 0], ["O", "8j", 0.3155, 0.3155, 0.3552]], "relaxed_in": "r²SCAN", "starting_structure": "a calculated one from the Alexandria database"}, "values": {"magnetic_order": "antiferromagnetic", "kind_of_order_is_decided_in_this_method": true, "net_moment_μB_per_formula_unit": 0.0, "site_moments_μB": {"Ir": [1.15, -1.15], "O1": [0.18, -0.18], "O2": [0.15, -0.15]}, "with_spin_orbit": {"sizes_of_spin_moments_μB": {"Ir": 1.07, "O": 0.15}}, "without_it_on_the_same_k_points": {"sizes_of_spin_moments_μB": {"Ir": 1.15, "O": 0.16}}, "list_of_orders": [{"order": "the ground state's order (spins opposed in all of the Ir–Ir pairs at 4.94 Å and half at 6.08 Å)", "energy_meV_per_magnetic_atom": -53}, {"order": "spins opposed in half of the Ir–Ir pairs at 4.94 Å and half at 6.08 Å", "energy_meV_per_magnetic_atom": -36}, {"order": "spins opposed in none of the Ir–Ir pairs at 4.94 Å and all at 6.08 Å", "energy_meV_per_magnetic_atom": -13.0}, {"order": "spins opposed in none of the Ir–Ir pairs at 4.94 Å and half at 6.08 Å", "energy_meV_per_magnetic_atom": -6.8}, {"order": "parallel spins", "energy_meV_per_magnetic_atom": 0}]}, "ground_state": {"method": "r²SCAN", "program": "dft", "energy_above_hull_meV_per_atom": 74}, "notes_on_the_results": {"notes": ["By their coarse meshes of k-points, the list's energies can be several meV off.", "Another structure of this formula, one from Alexandria in space group P2_1/c, lies 36 meV per atom below the crystal.", "Spins are opposed in all of the Ir–Ir pairs at 4.94 Å and in half at 6.07 Å. The spins form alternating (110) layers, 3.5 Å apart.", "This is the lowest state found from six collinear starts. The list's distances and energies, per Ir, are from rougher runs with fewer k-points, on the structure relaxed from parallel spins. With the two compared states relaxed and with the full k-points, this state lies 54 meV per Ir below parallel spins. The list leaves out the state without moments, which lies at +474.", "The ground state's band edges weren't searched for again with spin–orbit coupling, so its gap with that may be too wide.", "Without a U, the gap in r²SCAN of a compound with moments on an open d shell can be several times too narrow."]}}